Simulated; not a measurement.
{"formula": "InAl3Sb4", "space_group": "P-43m", "property": "surface energy and band edges", "of": {"face": "(1 0 0)", "terminations": ["In (out of InAl), with 2 Sb at 1.61 Å beneath it as cut", "Al (out of InAl), with 2 Sb at 1.61 Å beneath it as cut"]}, "method": {"name": "r²SCAN+rVV10 on a slab, with HSE06 for the band edges that are marked so", "program": "dft", "known_error": "In our tests on ten faces, ionisation energies were on average 0.4 eV off in HSE06 and 0.8 in r²SCAN, and up to 1.1 and 1.7 too low (MgO), and seven faces' affinities 0.3 and 0.4 eV off on average, and up to 0.9 and 1.2; the surface energy is untested."}, "notes": ["The band edges are the crystal's own, and leave out the face's states in the gap, which either side may hold.", "The cut shares one plane's atoms unevenly between the two sides, and a face that ends in a whole plane can have very different values.", "The cut breaks 5.1 Al–Sb (2.68 Å) and 5.1 In–Sb (2.79 Å) bonds per nm², for the two new faces together.", "The slab's two sides differ, so its energy and stress are their means, and any pair of numbers is in the order of the terminations.", "The slab is bare and stoichiometric. A learned potential (PET-OMat) chose its cut and starting positions, from which r²SCAN+rVV10 relaxed it, with its middle held. A reconstruction may have been missed.", "The remaining notes are on the crystal's structure and ground state.", "Without spin–orbit coupling, a narrow gap in r²SCAN+rVV10 of a compound of Sb, Te, Hg or Tl can be too wide as well as too narrow.", "With spin–orbit coupling a gap in r²SCAN+rVV10 is usually too narrow, so it needn't be nearer the real one than the gap without."], "caution": "Some of these results are doubtful; see the notes after them.", "values": {"mean_surface_energy_J_per_m2": 0.88, "ionisation_energy_eV": [4.61, 5.35], "electron_affinity_eV": [3.43, 4.17], "ionisation_energy_hse06_eV": [4.7, 5.47], "electron_affinity_hse06_eV": [3.19, 3.97], "empty_surface_states_below_conduction_bottom_eV": 0.58, "mean_tensile_surface_stress_averaged_over_directions_N_per_m": 0.4, "outer_atoms_move_out_from_slab_middle_A": [{"In": -1.25}, {"Al": -1.95}]}, "structure": {"cell": {"a": 6.245}, "sites": [["In", "1a", 0, 0, 0], ["Al", "3c", 0, 0.5, 0.5], ["Sb", "4e", 0.2582, 0.2582, 0.2582]], "relaxed_in": "r²SCAN+rVV10", "starting_structure": "an ordered model of a disordered alloy, made by putting other elements into a structure from the Materials Project or the Crystallography Open Database and relaxing it with the learned potential PET-OMat", "slab": {"atoms": 24, "thickness_A": 18.7, "surface_cell": {"a": 6.24, "b": 6.24, "gamma": 90.0}}}, "ground_state": {"method": "r²SCAN+rVV10", "program": "dft", "energy_above_hull_meV_per_atom": 6, "magnetic_order": "none"}, "notes_on_the_results": {"notes": ["Relaxing moves Al atoms by up to 1.9 Å, so the values are of a face that has rearranged, and may no longer end as it was cut.", "The values leave out spin–orbit coupling, which takes the crystal's gap from 1.18 to 0.97 eV, and can move both band edges.", "Another cut of this face gives 0.95 J/m²."]}, "run_times": {"this_property": ["The learned potential PET-OMat, first guess at the structure, which DFT may not use (8 atoms): 9 s on 4 vCPUs (AMD EPYC).", "The learned potential PET-OMat, screening and relaxations of candidate slabs, 4 runs (at most 128 atoms): from 56 s (1 face) to 3.4 min (9 faces) on 16 vCPUs (Intel Xeon), summing to 6.6 min.", "r²SCAN+rVV10 single point, 24 runs: from 14 s (24 atoms, 25 k-points, cell with vacuum) to 4.1 min (80 atoms, 28 k-points, cell with vacuum) on 16 vCPUs (AMD EPYC), summing to 22 min.", "r²SCAN+rVV10 single point, 16 runs: from 6 s (8 atoms, 4×4×4 k-mesh) to 74 s (8 atoms, 882 k-points) on 4 vCPUs (AMD EPYC), summing to 5.9 min.", "r²SCAN+rVV10 relaxation in a fixed cell, 8 runs (cell with vacuum): from 16 s (16 atoms, 9 k-points, 8 steps) to 70 s (48 atoms, 8 k-points, 7 steps) on 16 vCPUs (AMD EPYC), summing to 5.4 min.", "r²SCAN+rVV10 single point with band energies, 4 runs (cell with vacuum): from 26 s (24 atoms, 25 k-points, bands at 13 k-points) to 2.0 min (48 atoms, 15 k-points, bands at 17 k-points) on 16 vCPUs (AMD EPYC), summing to 4.9 min.", "r²SCAN+rVV10 single point with band energies, 2 runs (8 atoms, bands at 1 k-point): 7 s (54 k-points) and 7 s (32 k-points) on 4 vCPUs (AMD EPYC).", "HSE06 single point (8 atoms, 54 k-points): 11 s on 16 vCPUs (AMD EPYC).", "HSE06 single point, 4 runs (cell with vacuum): from 2.5 min (16 atoms, 9 k-points) to 19 min (32 atoms, 6 k-points) on 16 vCPUs (AMD EPYC), summing to 39 min.", "Together these used 21 vCPU-hours.", "These runs were for 8 cuts of its faces together."]}}